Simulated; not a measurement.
{"formula": "Cu2CdSiSe4", "space_group": "Pmn2_1", "property": "point defect", "of": {"defect": "Cr on Cu's site"}, "method": {"name": "HSE06 supercell at one k-point, with the atoms held where r²SCAN left them after a search in PBEsol, and corrected for its size", "program": "VASP 6.6.1, with our DFT code for the band gap and the permittivities, and pydefect 0.10.1 for the correction", "known_error": "Twelve levels of V to Ni in five semiconductors, none an oxide or halide, lay 0.2 eV too near the valence band on average and up to 0.75."}, "notes": ["Charges from +3 to −3 were calculated, in a supercell of 48 atoms whose images lie 9.5 Å apart. There, at one mean-value k-point, away from Γ, VASP relaxed 40 defect structures with PBEsol, and then, with r²SCAN, the best at each charge that the defect held. A relaxation stops, often at its first step in the second functional, once it is predicted to gain under 4 meV more in the first or 8 meV in the second, and that gain is counted. One that runs out of steps may have up to 50 meV left. The size correction (after Kumagai and Oba) uses a static permittivity of 10.0 to 11.0 by axis.", "Where Cr has a partly filled d or f shell, its levels are less sure, since its structures and spins are r²SCAN's, and a hybrid too can misplace such a shell.", "Only the nearest neighbours are listed, so longer bonds may be left out.", "The remaining notes are on the crystal's structure and ground state.", "r²SCAN puts Cu's and Ag's filled d levels too high, so such a compound's gap is typically 0.6 to 1.1 eV too narrow, and can close."], "values": {"host_band_gap_eV": 1.57, "stable_charges": [1, 0], "transition_levels": [{"charges": "+1/0", "above_valence_band_eV": 0.74, "below_conduction_band_eV": 0.83}]}, "structure": {"cell": {"a": 8.016, "b": 6.809, "c": 6.569}, "sites": [["Cu", "4b", 0.2521, 0.1755, 0], ["Cd", "2a", 0, 0.6514, 0.0052], ["Si", "2a", 0, 0.3218, 0.5073], ["Se", "2a", 0, 0.2924, 0.1576], ["Se", "2a", 0, 0.6474, 0.6003], ["Se", "4b", 0.2277, 0.1572, 0.635]], "relaxed_in": "r²SCAN", "starting_structure": "a calculated one from the Materials Project"}, "ground_state": {"method": "r²SCAN", "program": "our DFT code", "energy_above_hull_meV_per_atom": 0, "magnetic_order": "none"}, "notes_on_the_results": {"notes": ["VASP then ran HSE06 on two of the defect's structures and on the perfect cell, with the atoms held. Those are the states that were stable in r²SCAN or might become so, and the hybrid hasn't tested any other charge. The valence-band top is the perfect cell's highest level, moved by r²SCAN's step from its k-point to the true top, and the gap of 1.6 eV is HSE06's by our DFT code.", "As the Fermi level rises through the gap, the defect's charge goes from +1 to 0. (+1/0) lies 0.74 eV above the valence-band top and 0.83 eV below the conduction-band bottom. No negative state was found to be stable in the gap.", "Counting from the valence-band top, the study from r²SCAN's energies, in the same gap, has (+1/0) at 0.81 eV.", "At a charge of +1, with four unpaired electrons and 95% of the atoms' spin on one Cr, it has 4 Se at 2.50 to 2.55 Å, where Cu had 4 Se at 2.41 to 2.44 Å. At a charge of 0, with five unpaired electrons and 95% of the atoms' spin on one Cr, it has 4 Se at 2.52 to 2.56 Å, where Cu had 4 Se at 2.41 to 2.44 Å."]}, "run_times": {"this_property": ["Our DFT code, r²SCAN single point (16 atoms, 36 k-points): 22 s on 4 vCPUs (AMD EPYC).", "Our DFT code, HSE06 single point with band energies (16 atoms, 54 k-points, bands at 1 k-point): 3.5 min on 16 vCPUs (AMD EPYC).", "Our DFT code, r²SCAN single point with band energies (16 atoms, 54 k-points, bands at 4 k-points): 33 s on 4 vCPUs (AMD EPYC).", "Our DFT code, r²SCAN DFPT Γ-point phonons, permittivity and Born charges with their ground state (16 atoms, 120 k-points, further k-points of its own for the field's response): 5.0 min on 16 vCPUs (AMD EPYC).", "pydefect, finite-size charge corrections, 44 runs: 2 to 3 s each on 4 vCPUs, summing to 91 s.", "Its runs, timed or not, include those on the perfect crystal, and the semilocal search for the defect's structures."]}}